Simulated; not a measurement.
{"formula": "BaAlCl5", "space_group": "C2/c", "property": "Bader charges", "method": {"name": "r²SCAN+rVV10, with Bader's analysis of the density", "program": "our DFT code", "known_error": "In our tests on over 100 crystals, our DFT code's and VASP's mean charges of an element differed by 0.01 e in the median, and by about 0.3 e at most, in perchlorates, where our DFT code's match a calculation with all the electrons."}, "notes": ["A Bader charge is not an oxidation state: in a salt it's usually smaller, and in an alloy it also counts how the atoms share the space.", "Our own script averages the atoms' charges, and gives any maximum of the density on a bond between two like atoms of a non-metal or metalloid to those atoms.", "The remaining notes are on the crystal's structure and ground state.", "The gap of a halide in r²SCAN+rVV10 is typically 25 to 35% too narrow, by our tests."], "values": {"mean_charges_e": {"Ba": 1.65, "Al": 2.46, "Cl": -0.82}, "mean_basin_volumes_Å3": {"Ba": 28.7, "Al": 4.5, "Cl": 37.4}}, "structure": {"cell": {"a": 10.605, "b": 9.38, "c": 11.152, "beta": 118.19}, "sites": [["Ba", "4c", 0.25, 0.25, 0], ["Al", "4e", 0, 0.1918, 0.25], ["Cl", "4e", 0, 0.6624, 0.25], ["Cl", "8f", 0.1386, 0.3246, 0.2074], ["Cl", "8f", 0.1262, 0.0652, 0.4279]], "relaxed_in": "r²SCAN+rVV10", "starting_structure": "a calculated one from the Alexandria database"}, "ground_state": {"method": "r²SCAN+rVV10", "program": "our DFT code", "energy_above_hull_meV_per_atom": 119, "magnetic_order": "none"}, "notes_on_the_results": {"notes": ["The basins leave out 10% of the cell, where the density is under 0.001 electrons per bohr³."]}, "run_times": {"this_property": ["Our DFT code, r²SCAN+rVV10 single point with Bader charges (14 atoms, 98 k-points): 20 s on 16 vCPUs (Intel Xeon)."]}}